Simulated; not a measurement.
{"formula": "RaMoO3", "space_group": "P4/mmm", "property": "magnetic ground state among collinear orders", "method": {"name": "r²SCAN+U (U = 2.7 eV on Mo)", "program": "dft", "known_error": "On oxides and halides with a U in our tests, it told rightly whether a magnet has a net moment or is an antiferromagnet in 158 of 184, missed measured ordered moments by 0.3 μB on average, and gave an order to 10 of 11 that really have none."}, "notes": ["The moments are spins alone, and a site's is that within a sphere whose radius is about 0.4 of its atom's shortest bond. That holds only a third to three quarters of a 4d or 5d ion's spin.", "A label such as O1 counts that element's sites, in the structure's order.", "The values with spin–orbit coupling rest on a further run, with no atom moved and the spins started along c. All the others leave it out.", "Nearly all the compounds of Ra from which the hull is built are copies of like elements' compounds, so a missing competing phase is likelier than usual.", "With a U, an order of the d orbitals can distort a crystal far more than it really does."], "caution": "Some of these results are doubtful; see the notes after them.", "values": {"magnetic_order": "antiferromagnetic", "kind_of_order_is_decided_in_this_method": true, "net_moment_μB_per_formula_unit": 0.0, "site_moments_μB": {"Mo": [1.1, -1.1], "O1": [0.11, -0.11]}, "with_spin_orbit": {"sizes_of_spin_moments_μB": {"Mo": 1.1}}, "without_it_on_the_same_k_points": {"sizes_of_spin_moments_μB": {"Mo": 1.1}}, "list_of_orders": [{"order": "spins opposed in 1/3 of the Mo–Mo pairs at 4.13 Å and 2/3 at 5.84 Å", "energy_meV_per_magnetic_atom": -43}, {"order": "the ground state's order (spins opposed in 2/3 of the Mo–Mo pairs at 4.13 Å and 2/3 at 5.84 Å)", "energy_meV_per_magnetic_atom": -24}, {"order": "spins opposed in half of the Mo–Mo pairs at 4.13 Å and 2/3 at 5.84 Å", "energy_meV_per_magnetic_atom": -23}, {"order": "parallel spins", "energy_meV_per_magnetic_atom": 0}, {"order": "spins opposed in all of the Mo–Mo pairs at 4.13 Å and none at 5.84 Å", "energy_meV_per_magnetic_atom": 139}]}, "structure": {"cell": {"a": 4.184, "c": 4.01}, "sites": [["Ra", "1a", 0, 0, 0], ["Mo", "1d", 0.5, 0.5, 0.5], ["O", "1c", 0.5, 0.5, 0], ["O", "2e", 0, 0.5, 0.5]], "relaxed_in": "r²SCAN+U (U = 2.7 eV on Mo)", "starting_structure": "a guess, made by putting other elements into another crystal's structure, with its cell estimated from like compounds, by learned potentials and a fit to DFT's volumes"}, "ground_state": {"method": "r²SCAN+U", "program": "dft", "energy_above_hull_meV_per_atom": 15}, "notes_on_the_results": {"notes": ["By their coarse meshes of k-points, the list's energies can be several meV off.", "The crystal's relaxation began in space group Pm-3m with 5 atoms in the primitive cell, and didn't keep that symmetry.", "The crystal lies 15 meV per atom above another structure of this formula, one built by analogy with a form of BaMoO₃, in space group I4/mmm.", "Spins are parallel out to 4.01 Å, and opposed in all of the Mo–Mo pairs at 4.18 Å and in all at 5.80 Å. The spins form alternating (110) layers, 3.0 Å apart. The pairs that O bridges at over 140° are Mo–O–Mo at 4.01 Å (180°), all parallel; and Mo–O–Mo at 4.18 Å (180°), all opposed.", "This is the lowest state found from 17 collinear starts. The list's distances and energies, per Mo, are from rougher runs with fewer k-points, on the structure to which parallel spins first relaxed. With the two compared states relaxed and with the full k-points, this state lies 71 meV per Mo below parallel spins. The order that is lowest in the list ends 21 meV per Mo above this one. The list leaves out further states, from +1.1 up.", "This order ends lower than in the list, after a relaxation that strains the crystal by up to 3.0%.", "Parallel spins gain 6.7 meV per Mo when they are relaxed from bonds that are long and short in turn from ion to ion, which the starting structure's symmetry forbids. The comparison of the orders is with that state, and so holds a change of structure, and perhaps of the orbitals' filling, that the list's differences don't.", "The electrons with a U may settle in several states, and this is the lowest that a search found in this cell. The orbitals with a U have less symmetry than the starting structure, and the atoms were free to follow.", "The crystal comes out as a metal with its U, which suits insulators: a U favours moments, and an order of charges or orbitals that would open a gap can be missed."]}}